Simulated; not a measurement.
{"formula": "SrCoPoO5", "space_group": "C2/c", "property": "effective masses", "method": {"name": "r²SCAN+U without spin–orbit coupling or phonons, as the bare bands' conductivity masses, averaged over each edge's carriers at 300 K", "program": "The DFT code and BoltzTraP2 26.3.1"}, "notes": ["A carrier's mass is the harmonic mean over directions.", "The distance to the next band is the least at one k-point, among the states within 0.1 eV of the edge.", "Spin–orbit coupling on its heavy atoms can change the masses markedly.", "The moments are held in their order, which a real crystal may have lost at 300 K. Another order, even of nearly the same energy, can halve or double a heavy mass.", "Values are capped at 50 mₑ. A heavier mass is only rough, and the interpolation's noise can make it far too light.", "These masses can depend strongly on the U, and with the same U two codes differed by a quarter in one of our tests. Real carriers in such a crystal may hop as small polarons, which are left out.", "The remaining notes are on the crystal's structure and ground state.", "Nearly all the compounds of Po from which the hull is built are copies of like elements' compounds, so a missing competing phase is likelier than usual.", "Without spin–orbit coupling, the gap in r²SCAN+U of a compound of Pb, Bi or Po can be far wider than the real one, as it is in PbTe and Bi₂Te₃.", "r²SCAN+U can choose the wrong magnetic order, or give one to a crystal that really has none."], "caution": "Some of these results are doubtful; see the notes after them.", "values": {"electron_mass_mₑ": 0.51, "electron_masses_by_direction_mₑ": {"along b": 0.44, "normal to the bc plane": 0.49, "along c": 0.67}, "electron_density_of_states_mass_mₑ": 0.5, "effective_density_of_conduction_states_at_300_K_per_cm3": 9e+18, "distance_to_the_next_conduction_band_of_its_spin_eV": 1.12, "hole_mass_mₑ": 20, "hole_masses_by_direction_mₑ": {"at 4° from the normal to the bc plane": 13, "along b": 20, "at 4° from c": "over 50"}, "hole_density_of_states_mass_mₑ": 20, "effective_density_of_valence_states_at_300_K_per_cm3": 2.2e+21, "distance_to_the_next_valence_band_of_its_spin_eV": 0.0}, "structure": {"cell": {"a": 7.005, "b": 9.598, "c": 7.721, "beta": 114.16}, "sites": [["Sr", "4e", 0, 0.3362, 0.25], ["Co", "4e", 0, 0.6899, 0.25], ["Po", "4a", 0, 0, 0], ["O", "4e", 0, 0.077, 0.25], ["O", "8f", 0.1025, 0.1975, 0.5979], ["O", "8f", 0.1938, 0.4449, 0.9202]], "relaxed_in": "r²SCAN+U (U = 2.3 eV on Co)", "starting_structure": "a guess, made by putting other elements into another crystal's structure, with its cell estimated from like compounds, by learned potentials and a fit to DFT's volumes"}, "ground_state": {"method": "r²SCAN+U", "program": "dft", "energy_above_hull_meV_per_atom": 73, "magnetic_order": "antiferromagnetic"}, "notes_on_the_results": {"notes": ["Holes: 12.9 mₑ at 4° from the normal to the bc plane, 20.0 along b and 53 at 4° from c, with a harmonic mean of 20.4. Their density-of-states mass, with all bands and valleys, is 19.8 mₑ. At the edge's own wavevector, the next band of its spin lies 0.10 eV lower. Among the states within 0.1 eV of the edge, that vertical distance falls to zero.", "The gap of these bands, 0.28 eV, is well under HSE06's, 0.91, but HSE06 can overstate the gaps of such compounds, so either may be the nearer.", "The real crystal may be a metal, without these band edges.", "The magnetic cell is twice as large as the crystal's primitive cell. That folds the bands, so the next band can be the same one, brought from another wavevector.", "The remaining notes are on the crystal's structure and ground state.", "The ground state's band edges weren't searched for again with spin–orbit coupling, so its gap with that may be too wide."], "on_the_method": {"known_error": "We have no test on magnets or on bands as narrow as its holes', whose masses depend strongly on the functional and the U, and whose real carriers often hop as small polarons."}}, "run_times": {"this_property": ["r²SCAN+U single point with band energies, 5 runs (32 atoms, 90 k-points, spin-polarised): from 1.9 min (bands at 40 k-points) to 7.8 min (bands at 320 k-points) on 16 vCPUs, summing to 25 min.", "BoltzTraP2, band interpolation and Boltzmann transport (32 atoms, 10 bands, 354 irreducible k-points): 5 s on 4 vCPUs (Intel Xeon).", "Together these used 6.8 vCPU-hours."]}}